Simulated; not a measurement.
{"title": "Ni dissolved in TaC", "series": ["Guests in TaC, between the sites", "Guests in TaC, on the C site", "Guests in TaC, on the Ta site", "Ni in conducting carbides, between the sites", "Ni in conducting carbides, on a metal's site", "Ni in conducting carbides, on a non-metal's site"], "method": "Plane-wave PAW DFT in our DFT code, in a neutral periodic cell of the ideal crystal, of fixed size, at 0 K, with no zero-point energy or spin–orbit coupling. The learned potential PET-OMat-S 1.0 proposed starting structures, and gives none of the values. r²SCAN relaxed them with quicker settings: a 2×2×2 k-mesh, a smearing of 0.2 eV, coarser grids, larger cores for a host's late metals, and plane waves that fade out around 390 eV. r²SCAN's energies are single points at those structures, on a 5×5×5 mesh (interpolated from a coarser one) with that cutoff at 510 eV and a search for lower electronic and magnetic states, and are extrapolated from a smearing of 0.1 eV to none. PBEsol, RPBE and optB86b-vdW gave single points on the coarse mesh, with spin only where r²SCAN has moments and with those structures stretched to each one's own lattice, and take r²SCAN's correction for the mesh. Tantalum has 13 valence electrons.", "definitions": "A solution energy is that of putting one guest atom in the crystal, and is positive where that costs energy. The guest comes from face-centred cubic Ni, whose atoms' moments, in μB, are 0.7 in r²SCAN, 0.6 in PBEsol, 0.7 in RPBE and 0.6 in optB86b-vdW. A removed host atom goes to a reservoir at either of two limits. Each is where the host meets that pure element (body-centred cubic Ta; diamond) or, if that comes first, where the other element's vacancies cost nothing. Each method has its own limits, which are named as in r²SCAN. These are outer bounds, which ignore antisites, the host's other compounds and any that the guest would form. A relaxation volume is by how much the defect would swell a free crystal, from the cell's pressure. The strain energy is roughly what that swelling would take off the solution energy, and hasn't been taken off. A route's highest saddle includes the making of any vacancy, and so is its activation energy in equilibrium, along its easiest direction. Routes and sites that aren't listed aren't compared, and may be lower.", "known_errors": "These solution energies haven't been checked against measurements. Interstitials' barriers in compounds haven't been checked against measurements. In compounds, activation energies were on average 51% off the measured ones, and 9 of 10 were too high. That misses our mark for the values. In tests, a final mesh 1.6 times as dense moved 9 solution energies by 0.03 eV on average (0.9% of their size, and 0.06 eV at most). Cells of twice the size moved 15 solution energies by 0.05 eV on average (1.4% of their size, and 0.19 eV at most). VASP in our DFT code's place moved 9 solution energies by 0.01 eV on average (0.3% of their size, and 0.03 eV at most).", "doubts": ["Some of these results are doubtful; see the notes after them."], "host": {"name": "TaC", "structure": "rock salt", "space_group": "Fm-3m (225)", "r²SCAN lattice constants, Å": [4.462, 4.462, 4.462], "r²SCAN bulk modulus, GPa": 336, "supercell": "128 sites, at least 12.62 Å from their images", "formation energy, eV per atom": {"r²SCAN": -0.74, "PBEsol": -0.68, "RPBE": -0.65, "optB86b-vdW": -0.7}, "r²SCAN mean Bader charges, e": {"Ta": 2.0, "C": -2.0}, "r²SCAN chemical potentials, in eV from the pure elements'": {"Ta-rich (where C vacancies cost nothing)": {"Ta": -0.85, "C": -0.63}, "C-rich": {"Ta": -1.48, "C": 0.0}}}, "compared": {"Ta-rich (where C vacancies cost nothing)": {"lowest of these sites": {"r²SCAN": "C site", "PBEsol": "C site", "RPBE": "C site", "optB86b-vdW": "C site"}, "each route's highest saddle over the guest on its lowest site, or in a pair with a vacancy where that lies lower, eV": {"as an interstitial": {"r²SCAN": 5.3, "PBEsol": 5.49, "RPBE": 5.22, "optB86b-vdW": 5.51}, "by Ta vacancies": {"r²SCAN": 7.38, "PBEsol": 8.43, "RPBE": 6.92, "optB86b-vdW": 8.26}, "by C vacancies": {"r²SCAN": 2.74, "PBEsol": 2.78, "RPBE": 2.56, "optB86b-vdW": 2.76}}, "such a pair's depth under the lowest site, with its vacancy paid for and with no clusters, eV": {"on C sites": {"r²SCAN": 0.08, "PBEsol": 0.08, "RPBE": 0.1, "optB86b-vdW": 0.08}}, "lowest of these routes": {"r²SCAN": "by C vacancies", "PBEsol": "by C vacancies", "RPBE": "by C vacancies", "optB86b-vdW": "by C vacancies"}}, "C-rich": {"lowest of these sites": {"r²SCAN": "Ta site", "PBEsol": "C site", "RPBE": "Ta site", "optB86b-vdW": "Ta site"}, "each route's highest saddle over the guest on its lowest site, eV": {"as an interstitial": {"r²SCAN": 5.05, "PBEsol": 4.98, "RPBE": 4.99, "optB86b-vdW": 4.88}, "by Ta vacancies": {"r²SCAN": 5.87, "PBEsol": 7.06, "RPBE": 5.85, "optB86b-vdW": 6.43}, "by C vacancies": {"r²SCAN": 3.76, "PBEsol": 3.13, "RPBE": 3.15, "optB86b-vdW": 3.32}}, "lowest of these routes": {"r²SCAN": "by C vacancies", "PBEsol": "by C vacancies", "RPBE": "by C vacancies", "optB86b-vdW": "by C vacancies"}}}, "notes_on_the_results": {"doubts": ["The route by Ta vacancies has doubts, which its own record lists."]}, "run_times": ["r²SCAN relaxation of the perfect supercell, in our DFT code (128 atoms): 65 s on 16 vCPUs (AMD EPYC).", "r²SCAN single points at the full cutoff, on the fine mesh with a search for lower electronic states, and on the coarse mesh, in our DFT code, 5 runs (128 to 129 atoms): 344 to 607 s each on 32 vCPUs (AMD EPYC, Intel Xeon).", "single points in PBEsol, RPBE, optB86b-vdW, in our DFT code, 4 runs (128 to 129 atoms): 150 to 410 s each on 8 vCPUs (AMD EPYC, Intel Xeon).", "relaxations of a reference crystal or molecule in each functional, in our DFT code, 8 runs (1 to 8 atoms): 5 to 18 s each on 8 vCPUs (AMD EPYC).", "a search for single sites' forms with the learned potential PET-OMat-S 1.0, which only proposes structures, 2 runs (128 atoms): 79 to 89 s each on 4 vCPUs (AMD EPYC).", "r²SCAN relaxations of one site, in our DFT code, 2 runs (128 atoms): 225 to 290 s each on 8 vCPUs (Intel Xeon).", "a search for forms and paths with the learned potential PET-OMat-S 1.0, which only proposes structures (129 atoms): 445 s on 8 vCPUs (AMD EPYC).", "a stretch of the search for the lowest path, which is many r²SCAN relaxations and elastic bands, in our DFT code (129 atoms): 762 s on 16 vCPUs (AMD EPYC).", "single points in HSE06, in our DFT code (129 atoms): 57 s on one H200."]}